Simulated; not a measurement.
{"formula": "La2Pt3AuSn4", "space_group": "P-4m2", "property": "Mössbauer parameters", "of": {"nucleus": "119Sn"}, "method": {"name": "r²SCAN", "program": "dft", "known_error": "In our tests its isomer shifts missed 27 measured ones by 0.12 mm/s on average, and its splittings were typically a quarter off, and too large for tin(II)."}, "notes": ["The parameters are for atoms at rest. Velocities are for the γ ray of 23.87 keV. The splitting has the sign of eQVzz, for the excited level's tabulated quadrupole moment Q of −132 mb (Stone, IAEA, INDC(NDS)-0833, 2021). A site's number counts its element's sites in the structure's order.", "The isomer shift is against CaSnO₃ or SnO₂, from the density at the nucleus by a straight line that is fitted to the measured shifts of 27 sites. How well it ranks similar crystals hasn't been tested.", "Spin–orbit coupling is left out, which can move the gradients at and beside Pt, Au and Sn. In our tests it moved some heavy elements' by next to nothing, and Bi's in Bi₂Se₃ by over half."], "structure": {"cell": {"a": 4.64, "c": 10.711}, "sites": [["La", "2g", 0, 0.5, 0.2437], ["Pt", "1a", 0, 0, 0], ["Pt", "2g", 0, 0.5, 0.6244], ["Au", "1b", 0.5, 0.5, 0], ["Sn", "1c", 0.5, 0.5, 0.5], ["Sn", "1d", 0, 0, 0.5], ["Sn", "2g", 0, 0.5, 0.868]], "relaxed_in": "r²SCAN", "starting_structure": "a calculated one from the Alexandria database"}, "values": {"sites": {"Sn1": {"isomer_shift_mm_per_s": 1.59, "quadrupole_splitting_mm_per_s": 0.74, "Vzz_1e21_V_per_m2": -8.95, "asymmetry": 0, "Vzz_axis": "along c"}, "Sn2": {"isomer_shift_mm_per_s": 1.6, "quadrupole_splitting_mm_per_s": 0.72, "Vzz_1e21_V_per_m2": -8.72, "asymmetry": 0, "Vzz_axis": "along c"}, "Sn3": {"isomer_shift_mm_per_s": 1.63, "quadrupole_splitting_mm_per_s": -0.24, "Vzz_1e21_V_per_m2": 2.7, "asymmetry": 0.64, "Vzz_axis": "at right angles to c"}}, "mean_isomer_shift_mm_per_s": 1.61}, "ground_state": {"method": "r²SCAN", "program": "dft", "energy_above_hull_meV_per_atom": 12, "magnetic_order": "none"}, "notes_on_the_results": {"notes": ["By Löwdin's projections, Sn1's valence shell holds 1.37 s and 2.80 p electrons, of which the p orbital along the axis of Vzz holds 1.05 electrons, and the two across it 0.87 each on average; Sn2's valence shell holds 1.38 s and 2.80 p electrons, of which the p orbital along the axis of Vzz holds 1.04 electrons, and the two across it 0.88 each on average; Sn3's valence shell holds 1.43 s and 2.98 p electrons, of which the p orbital along the axis of Vzz holds 1.02 electrons, and the two across it 0.98 each on average. These counts move charge from anions to cations, so they compare only between sites with like neighbours, and to about 0.03 electron. In our tests an imbalance of under 0.2 electron followed the gradient poorly. In a few test crystals an s electron was worth about +3.6 mm/s of shift, and a p electron −0.4."]}, "run_times": {"this_property": ["r²SCAN single point with electric field gradients (10 atoms, 1,690 k-points): 24 s on 16 vCPUs (AMD EPYC).", "r²SCAN single point with electric field gradients (10 atoms, 784 k-points): 57 s on 4 vCPUs (AMD EPYC).", "r²SCAN single point (10 atoms, 384 k-points): 44 s on 4 vCPUs (AMD EPYC).", "Together these used 13 vCPU-minutes."]}}